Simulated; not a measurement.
{"subject": "Diffusion of one Ag adatom on bare Ge(100), with buckled dimers (p(2×2))", "series": ["Adatoms on bare Ge(100), with buckled dimers (p(2×2)), in which the adatom changes", "Ag adatoms on bare faces of compounds and semiconductors, in which the substrate changes"], "substrate": "The cell has Ge₅₆H₁₆ and one adatom, in 11.31 × 11.31 Å at 90°, and is 25.2 Å high. The slab was cut from the bulk crystal, with 7 atomic layers and an H-capped back. The lowest 2 layers and their H are held. Its lattice constants are r²SCAN+rVV10's. The p(2×2) buckling stands in for the real face's closely related c(4×2). The clean slab was relaxed in each semilocal method, also from one random shake, after which it distorted by up to 0.13 Å in PBEsol (which lowers the cell by 0.02 eV). Each method keeps its own lowest structure, and the others' began from r²SCAN+rVV10's.", "method": {"r²SCAN+rVV10": "Plane-wave PAW in the DFT code, with a cutoff of 510 eV (the middle of a smooth one), 2 × 2 k-points shifted off Γ, Gaussian smearing of 0.01 eV extrapolated to zero, and a dipole correction. Spin is collinear, with a free moment. Each site and saddle is converged to 0.03 eV/Å on DFT's own forces, and each saddle's DFT curvature along its path is negative or nearly zero, unless a doubt says otherwise. Forces had an SCF tolerance of 1e-6 eV an atom, which is looser than the default. Each energy had the default, and the program's search for lower electronic states.", "rev-vdW-DF2": "Converged in the same way in the same cell, with a cutoff of 510 eV. r²SCAN+rVV10's points didn't give its barriers, so it had a search of its own, from those paths.", "PBEsol": "Converged in the same way in the same cell, with a cutoff of 510 eV. It had a search of its own, from r²SCAN+rVV10's paths. Its search took in a site that another search had found, and that proved lower in this method.", "HSE06+D3(BJ)": "Single points on r²SCAN+rVV10's structures, at 510 eV, with the search for lower electronic states. D3 has its published weights, under which its coefficients can jump along a path, so the barriers are HSE06's without it. Only each route's highest saddle was repeated.", "search": "The learned potential PET-MAD-S v1.6.0, corrected to this case's 192 r²SCAN+rVV10 points, proposed the structures. From 19 unlike places it found 7 sites and traced 12 paths between sites. Exchange with the surface's atoms isn't covered. Every energy here is DFT's, but which sites a saddle joins, and the stability of each point in other directions, rest on that corrected potential. One more round let routes stop at minima beneath the surface that lie above the lowest site, and gave no clearly lower route on the corrected potential.", "left_out": "The energies have no zero-point or thermal part, and no spin–orbit coupling. The cell is neutral, and the surface has no defects but those named."}, "known_errors": ["Against 87 measured barriers on flat faces, mostly of metals, r²SCAN+rVV10's median error is 26% (0.08 eV), more often too high than too low, which misses our mark of 20%. Between cases that share an adatom or a substrate and differ by over 0.1 eV, it has the right order in 169 of 186 pairs, with a mean error of 47% of the mean difference. The measurements have errors too, and those of different laboratories sometimes differ severalfold. Only 9 of them aren't on metals (Ge(001), Si(001), TiO2(110), graphene), and there the median error is 31% (0.09 eV), or 26% in PBEsol.", "Against 26 measured adsorption energies of metal atoms, nearly all on metals, r²SCAN+rVV10's median error is 26% (0.53 eV; always guessing the measured median gives 15%), and it binds too strongly in 21. That misses our mark of 10%.", "A harder search from other starts, begun on another potential, was made for 19 random cases of this sort (4 slower ones, on the less symmetric faces above all, had not ended, and may do worse). It changed 1 of 18 barriers by over 0.03 eV (+0.12 eV), and 3 more had a value in only one of the searches. Rearranged structures are only met by chance, and it met one over 0.1 eV below the usual search's lowest in 4 of those cases. In one its lowest site was 0.1 eV (3%) lower.", "Thicker or wider slabs of this sort weren't tried with an adatom."], "meanings": "An adsorption energy is from the clean slab and the free atom, and is negative where the atom binds. A barrier for hopping is the highest saddle on the lowest route that was found from the adatom's lowest site to a copy of it, less that site's energy. A structure counts as rearranged, and not as a site, if an atom of the slab has left its place, or if the adatom lies over 2 Å below where it would touch the slab from above (by covalent radii).", "doubts": ["Some of these results are doubtful; see the notes after them."], "energies_eV": {"adsorption energy": {"r²SCAN+rVV10": -2.312, "rev-vdW-DF2": -2.121, "PBEsol": -2.326, "HSE06+D3(BJ)": -2.078}}, "agreement_between_methods": ["The barrier for hopping spans 0.113 eV among these 4 methods, or 22% of their mean size.", "The adsorption energy spans 0.248 eV among these 4 methods, or 11% of their mean size.", "They agree on the sign of each energy that more than one of them gives."], "rates_per_second": {"about": "At 25, 100, 250 and 400 °C, for crossing one copy of that saddle from the site that its barrier counts from, by transition-state theory with no tunnelling or recrossing. Every method takes r²SCAN+rVV10's prefactors, which treat the adatom alone, on a held slab, as a quantum harmonic oscillator. The prefactors haven't been checked against measurements, and an error of 0.1 eV in a barrier changes a rate 49-fold at 25 °C and 5.6-fold at 400 °C."}, "sites_and_saddles_in_r²SCAN+rVV10": {"lowest site": {"nearest_neighbours_A": "1 Ge at 2.53, 1 Ge at 2.59", "height_over_the_clean_slab's_outermost_atom_A": 0.71, "most_displaced_atom_of_the_slab": "Ge, by 0.87 Å", "adatom's_Bader_charge_e": 0.09, "adatom's_Hirshfeld_moment_muB": 0.0, "cell's_moment_muB": 1.0, "highest_filled_and_lowest_empty_level_at_the_sampled_k_points_from_the_vacuum_eV": {"r²SCAN+rVV10": [-4.89, -4.43], "HSE06+D3(BJ)": [-4.99, -4.2]}, "atoms_around_the_adatom_A": "Ag 0.00 0.00 0.00; Ge 1.65 -1.65 -0.98; Ge -1.73 1.73 -0.84; Ge -2.79 0.09 -2.38; Ge -0.09 2.80 -2.38; Ge 0.06 -2.96 -2.34; Ge 2.96 -0.06 -2.34; Ge 1.47 1.39 -3.67; Ge -1.39 -1.47 -3.67"}, "other site 1": {"energy_over_the_lowest_site_eV": 0.54, "nearest_neighbours_A": "1 Ge at 2.42", "height_over_the_clean_slab's_outermost_atom_A": 1.89, "most_displaced_atom_of_the_slab": "Ge, by 0.50 Å", "adatom's_Bader_charge_e": 0.01, "adatom's_Hirshfeld_moment_muB": 0.0, "cell's_moment_muB": 1.0, "highest_filled_and_lowest_empty_level_at_the_sampled_k_points_from_the_vacuum_eV": {"r²SCAN+rVV10": [-4.39, -4.02]}, "atoms_around_the_adatom_A": "Ag 0.00 0.00 0.00; Ge 0.66 -0.66 -2.23; Ge -1.25 -1.52 -3.54; Ge 1.53 1.25 -3.54; Ge 2.44 -2.43 -2.33; Ge -2.05 -3.66 -2.71; Ge 3.67 2.06 -2.71"}, "other site 2": {"energy_over_the_lowest_site_eV": 0.582, "nearest_neighbours_A": "1 Ge at 2.42", "height_over_the_clean_slab's_outermost_atom_A": 1.99, "most_displaced_atom_of_the_slab": "Ge, by 0.44 Å", "adatom's_Bader_charge_e": 0.04, "adatom's_Hirshfeld_moment_muB": 0.0, "atoms_around_the_adatom_A": "Ag 0.00 0.00 0.00; Ge -0.19 0.20 -2.40; Ge -1.92 1.92 -2.86; Ge -1.11 -1.72 -3.65; Ge 1.73 1.12 -3.65; Ge -3.23 -2.50 -2.80; Ge 2.51 3.24 -2.80"}}, "in_the_other_searches": {"rev-vdW-DF2": {"lowest site": {"nearest_neighbours_A": "1 Ge at 2.55, 1 Ge at 2.63", "size_of_the_adatom's_moment_muB": 0.0}, "saddle of the easiest hop": {"nearest_neighbours_A": "1 Ge at 2.60, 1 Ge at 2.64", "size_of_the_adatom's_moment_muB": 0.13}}, "PBEsol": {"lowest site": {"nearest_neighbours_A": "1 Ge at 2.72, 1 Ge at 2.84, 2 Ge at 2.93, 2 Ge at 2.95, 1 Ge at 3.07, 1 Ge at 3.08", "size_of_the_adatom's_moment_muB": 0.0}, "saddle of the easiest hop": {"nearest_neighbours_A": "1 Ge at 2.59, 1 Ge at 2.60, 1 Ge at 2.85", "size_of_the_adatom's_moment_muB": 0.0}}}, "clean_surface": {"band_edges_on_a_Γ_centred_2x2_mesh_from_the_vacuum_eV": {"r²SCAN+rVV10": [-4.95, -4.65], "HSE06+D3(BJ)": [-5.05, -4.41]}, "the_same_at_the_k_points_of_the_adatom's_runs,_which_can_miss_the_edges": {"r²SCAN+rVV10": [-5.0, -4.58], "HSE06+D3(BJ)": [-5.1, -4.34]}}, "free_atom": {"moment_muB": {"r²SCAN+rVV10": 1.0, "rev-vdW-DF2": 1.0, "PBEsol": 1.0, "HSE06+D3(BJ)": 1.0}}, "notes_on_the_results": {"doubts": ["The search in rev-vdW-DF2 and PBEsol ended with a site or path that DFT hadn't converged and that might change a barrier.", "In PBEsol the routes are those of an earlier round of the search. The last round's corrected potential lost one of them, or put its site or top at a point that DFT hadn't converged, within 0.1 eV.", "PBEsol converged on a lower saddle than the one given, which the search's last paths don't include, so it may have missed a lower route.", "The separate search in rev-vdW-DF2 gave a lower barrier for hopping in any other direction. Its saddle isn't quite r²SCAN+rVV10's, so the difference may be a missed path's, and not the functional's.", "In r²SCAN+rVV10 the other site 2 has partly filled or nearly touching levels, so the energy and moment there may depend on the cell and the k-mesh, and no polaron was sought."]}, "run_times": ["r²SCAN+rVV10 relaxation of a clean slab (72 atoms): 146 s on 16 vCPUs (AMD EPYC).", "search for sites and paths on the learned potential PET-MAD-S v1.6.0 (73 atoms): 176 s on 8 vCPUs (Intel Xeon).", "r²SCAN+rVV10 single points that steer the search in the DFT code, 28 runs (73 atoms): 76 to 358 s each on 16 vCPUs (AMD EPYC, AMD EPYC 9755, Intel Xeon, Intel Xeon 6975P-C, Intel Xeon Platinum 8488C).", "search for sites and paths on the learned potential PET-MAD-S v1.6.0, corrected to the DFT points so far, 14 runs (73 atoms): 320 to 1,993 s each on 8 vCPUs (AMD EPYC, Intel Xeon).", "r²SCAN+rVV10 points that settle a minimum, and its search for lower states, in the DFT code, 5 runs (73 atoms): 239 to 1,691 s each on 16 vCPUs (AMD EPYC, Intel Xeon).", "r²SCAN+rVV10 points that settle a saddle, and its search for lower states, in the DFT code, 14 runs (73 atoms): 426 to 7,553 s each on 16 vCPUs (AMD EPYC, Intel Xeon).", "search for sites and paths on the learned potential PET-MAD-S v1.6.0, corrected to the DFT points so far, 30 runs (73 atoms): 462 to 8,997 s each on 16 vCPUs (AMD EPYC, Intel Xeon).", "r²SCAN+rVV10 single point of a clean slab, with the search for lower states, in the DFT code (72 atoms): 133 s on 16 vCPUs (AMD EPYC).", "r²SCAN+rVV10 states of a free atom in the DFT code (1 atoms): 31 s on 8 vCPUs (AMD EPYC).", "r²SCAN+rVV10 single point of a clean slab, for its band edges, in the DFT code (72 atoms): 8 s on one H100.", "r²SCAN+rVV10 single points for the adatom's vibrations in the DFT code, 3 runs (73 atoms): 449 to 761 s each on 16 vCPUs (AMD EPYC 9755, Intel Xeon 6975P-C).", "rev-vdW-DF2 relaxation of a clean slab, 2 runs (72 atoms): 37 to 147 s each on 16 vCPUs (AMD EPYC).", "rev-vdW-DF2 single point of a clean slab, with the search for lower states, in the DFT code (72 atoms): 95 s on 16 vCPUs (AMD EPYC).", "rev-vdW-DF2 states of a free atom in the DFT code (1 atoms): 23 s on 8 vCPUs (AMD EPYC).", "rev-vdW-DF2 points that settle a saddle, and its search for lower states, in the DFT code, 8 runs (73 atoms): 315 to 638 s each on 16 vCPUs (AMD EPYC 9755, Intel Xeon 6975P-C).", "rev-vdW-DF2 points that settle a minimum, and its search for lower states, in the DFT code, 6 runs (73 atoms): 267 to 1,200 s each on 16 vCPUs (AMD EPYC 9755, Intel Xeon 6975P-C).", "rev-vdW-DF2 single points that steer the search in the DFT code, 33 runs (73 atoms): 50 to 257 s each on 16 vCPUs (AMD EPYC 9755, Intel Xeon 6975P-C).", "rev-vdW-DF2 single points that steer the search in the DFT code, 112 runs (73 atoms): 9 to 31 s each on one H100.", "rev-vdW-DF2 points that settle a minimum, and its search for lower states, in the DFT code, 4 runs (73 atoms): 32 to 69 s each on one H100.", "rev-vdW-DF2 points that settle a saddle, and its search for lower states, in the DFT code, 32 runs (73 atoms): 28 to 142 s each on one H100.", "PBEsol relaxation of a clean slab, 2 runs (72 atoms): 24 to 127 s each on 16 vCPUs (AMD EPYC).", "PBEsol single point of a clean slab, with the search for lower states, in the DFT code (72 atoms): 81 s on 16 vCPUs (AMD EPYC).", "PBEsol states of a free atom in the DFT code (1 atoms): 12 s on 8 vCPUs (AMD EPYC).", "PBEsol points that settle a saddle, and its search for lower states, in the DFT code, 5 runs (73 atoms): 303 to 662 s each on 16 vCPUs (AMD EPYC 9755, Intel Xeon 6975P-C).", "PBEsol points that settle a minimum, and its search for lower states, in the DFT code (73 atoms): 584 s on 16 vCPUs (AMD EPYC 9755).", "HSE06+D3(BJ) single point of a clean slab, with the search for lower states, in the DFT code (72 atoms): 41 s on one H200.", "HSE06+D3(BJ) states of a free atom in the DFT code (1 atoms): 24 s on 8 vCPUs (AMD EPYC).", "HSE06+D3(BJ) single point of a clean slab, for its band edges, in the DFT code (72 atoms): 12 s on one H200.", "HSE06+D3(BJ) single points, with the search for lower states, in the DFT code (73 atoms): 2,435 s on 32 vCPUs (AMD EPYC).", "r²SCAN+rVV10 points that settle a minimum, and its search for lower states, in the DFT code (73 atoms): 33 s on one H100.", "PBEsol points that settle a minimum, and its search for lower states, in the DFT code, 9 runs (73 atoms): 28 to 53 s each on one H100.", "PBEsol single points that steer the search in the DFT code, 114 runs (73 atoms): 8 to 30 s each on one H100.", "PBEsol points that settle a saddle, and its search for lower states, in the DFT code, 23 runs (73 atoms): 26 to 69 s each on one H100."]}